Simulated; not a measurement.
{"title": "On bare wurtzite ZnO(10-10), one Zn atom takes 1 OiPr", "sort": "removal by an acid", "process": "A model of a step in thermal atomic layer etching. Materials and reagents are varied systematically, so this pair needn't be a known or workable etch.", "surface": "bare wurtzite ZnO(10-10). The reacting atom is one of the top Zn atoms, chosen for its low coordination. It starts with 3 O as neighbours.", "notation": "Each energy is that of its equation's right side less the left, so it's negative where energy is released. What isn't in square brackets is a gas. OiPr is isopropoxide.", "series": [{"series": "On oxides, a metal atom takes 1 OiPr", "what_changes": "the surface", "here": "bare wurtzite ZnO(10-10)"}, {"series": "On bare wurtzite ZnO(10-10), one Zn atom takes 1 of an anionic ligand", "what_changes": "the ligand", "here": "OiPr"}, {"series": "On bare wurtzite ZnO(10-10), one Zn atom takes one OiPr after another", "what_changes": "their number", "here": 1}], "method": {"slab": "The slab was cut from the bulk crystal, with 4 bilayers, of which the lowest 2 are held. Its back is bare and relaxed. For this record DFT relaxed all but the 64 held atoms of the slab's 128 (Zn₆₄O₆₄), in a periodic cell of 12.23 by 12.23 Å at 116° (1.34 nm²) that is 30 Å high.", "dft": "Plane-wave PAW DFT in our DFT code, with a cutoff of 570 eV (around which the plane waves fade out), the Γ point alone, Gaussian smearing of 0.02 eV and a dipole correction. Each gas is one molecule in a box, at the same cutoff. Structures were converged on r²SCAN+rVV10's own forces, to 0.03 eV/Å unless a doubt says otherwise, by our optimiser, in which a learned potential only chooses the next point. Each energy is then a single point with a search for lower electronic states, magnetic ones included. The values in HSE06-D3(BJ), rev-vdW-DF2, RPBE and ωB97M-V are such single points on r²SCAN+rVV10's structures, and not those methods' own minima or saddles. RPBE has no dispersion term, so can put a state that dispersion binds, as it does a large adsorbed molecule, far too high.", "search": "Each changed surface was searched with the potential PET-MAD-S 1.6, learned from r²SCAN without spin, with D3(BJ) added, in 432 relaxations from random starts, short hot dynamics, ligands placed anew, hops of anions and hops of protons. Only forms in which every ligand is whole and bonded to the reacting atom, and no other metal atom has moved by over 1.6 Å, were counted. Those counts include a deeper search, from new starts and with more moves of anions, for the surface with 1 OiPr on its Zn atom and 1 H on its O atoms. Molecules' shapes and spins were searched with the learned potential OrbMol-v2. DFT relaxed the lowest one or few of each, and its own lowest is given. A lower form may exist."}, "known_errors": ["This sort missed our check against whether acetylacetone etches oxide powders continuously, a little or not at all, which tests only an order. Over 9 cases, the energy of an atom's whole removal from one flat face in r²SCAN+rVV10 put 7 of 20 like pairs (35%) in the measured order, where the mark was 75% and chance gives 50%. So these energies alone don't tell which oxides an acid etches. No other acid was tested. Split afterwards, 4 of 6 pairs of one valence were right, but only 3 of the other 14. The likely reason is that these energies lack the entropy of the gas that is used up, and so favour a metal that takes more ligands.", "A search with twice the effort and another seed led DFT to a form of one of the changed surfaces over 0.1 eV lower in 11 of 46 repeated cases (by up to 1.33 eV). Those repeats were made without any deeper search. On halides, slabs with 1.5 to 2.1 times the atoms changed 12 cases' energies by 0.076 eV on average (2.1% of their mean size), and by at most 0.22. VASP, on the same structures and where it found the same total moments, changed 26 cases' energies by 0.035 eV on average (1.3% of their mean size), and by at most 0.18. A finer k-mesh changed 24 cases' energies by 0.007 eV on average (0.2% of their mean size), and by at most 0.08.", "With two or more ligands on the atom, one search alone can miss a far lower form. ", "Molecules and crystals passed our check of the changes between like cases, against measured or tabulated enthalpies, which include the vibrations that these energies lack. r²SCAN+rVV10's mean errors, with their shares of the enthalpies' mean size, were 0.17 eV (5%) for 19 sublimations of halides, 0.10 eV (9%) for 13 gaseous dimers and adducts, 0.31 eV (33%) for 9 gas reactions that each exchange two to four F for Cl (half of it from InF₃ alone) and 0.33 eV (35%) for 4 reactions that form gaseous acetylacetonates. In the first two groups its values mostly lie above the enthalpies. On r²SCAN+rVV10's structures the four shares were 4, 8, 50 and 52% in HSE06-D3(BJ); 11, 10, 39 and 46% in rev-vdW-DF2; 43, 42, 41 and 53% in RPBE; 4, 5, 35 and 24% in ωB97M-V.", "Energies are electronic ones, extrapolated to no smearing, with no zero-point, thermal or entropy terms and no spin–orbit coupling. They hold for this slab and coverage, and the slab's size wasn't varied for this case.", "These are differences between minima. No barrier was calculated, nor any decomposition of the ligands, and each gas is the one written molecule, though some would condense or form larger ones."], "values": [{"quantity": "energy to take up the last ligand from its acid", "definition": "[the starting surface] + iPrOH → [the surface with 1 OiPr on its Zn atom and 1 H on its O atoms]", "eV": {"r²SCAN+rVV10": -1.49, "HSE06-D3(BJ)": -1.4, "rev-vdW-DF2": -1.31, "RPBE": -0.64, "ωB97M-V": -1.52}, "agreement": "The 4 methods with dispersion agree on the sign, and span 0.21 eV, or 14% of r²SCAN+rVV10's value. RPBE, without dispersion, has the same sign as r²SCAN+rVV10."}], "notes": ["In the search for the surface with 1 OiPr on its Zn atom and 1 H on its O atoms, the learned potential met a form 0.11 eV below its own lowest, in which a proton went back to a ligand or to a metal atom, and which DFT didn't calculate. That form was passed over, so the state may be metastable."], "states": {"about": "All of these are r²SCAN+rVV10's, unless a key names another method. An atom's number is its place in the cell, and a bonded neighbour is any atom within about 1.3 times the sum of the covalent radii. A slab's gap and edges are those of the whole thin slab at its k-points, surface states and underside included, so they aren't the material's own. The dipole is the whole cell's, and is positive where its positive end is on top. Numbers differ from state to state. Positions are those of the reacting atom, its ligands and their bonded neighbours, or of the atoms around a vacancy, with the vacuum along +z.", "each": [{"state": "the starting surface", "formula": "Zn₆₄O₆₄", "bonded_neighbours_Å": {"Zn115": "O123 1.84, O107 1.91, O110 1.91"}, "bonds_that_tie_it_to_the_surface_Å": {"Zn115": [1.84, 1.91, 1.91]}, "bader_charges_e": {"Zn115": 1.25}, "gap_eV": {"r²SCAN+rVV10": 1.26, "HSE06-D3(BJ)": 2.55}, "band_edges_from_the_vacuum_eV": {"r²SCAN+rVV10": {"highest_filled": -5.91, "lowest_empty": -4.65}, "HSE06-D3(BJ)": {"highest_filled": -6.72, "lowest_empty": -4.17}}, "dipole_e_Å": -0.02, "positions_Å": "O107 -3.77 9.94 14.35; O110 -5.47 7.20 14.35; Zn115 -3.92 8.13 14.97; O123 -2.39 7.18 15.32"}, {"state": "the surface with 1 OiPr on its Zn atom and 1 H on its O atoms", "formula": "Zn₆₄C₃H₈O₆₅", "other_starts_relaxed_by_dft_lie_higher_by_eV": [0.0, 0.02, 0.06], "bonded_neighbours_Å": {"Zn115": "O123 1.91, O107 2.00, O110 2.04, O129 2.04", "H140": "O124 0.97"}, "bonds_that_tie_it_to_the_surface_Å": {"Zn115": [1.91, 2.0, 2.04]}, "ligands'_bonds_to_metal_atoms_Å": ["OiPr: O129–Zn115 2.04, O129–Zn116 1.95"], "rise_from_its_starting_place_Å": 0.42, "bader_charges_e": {"Zn115": 1.31, "O129": -1.19, "sum over the ligands": -0.64}, "gap_eV": {"r²SCAN+rVV10": 1.28, "HSE06-D3(BJ)": 2.57}, "band_edges_from_the_vacuum_eV": {"r²SCAN+rVV10": {"highest_filled": -5.58, "lowest_empty": -4.3}, "HSE06-D3(BJ)": {"highest_filled": -6.42, "lowest_empty": -3.85}}, "dipole_e_Å": 0.24, "positions_Å": "O107 -3.80 9.93 14.13; O110 -5.37 7.27 14.49; Zn115 -3.90 8.37 15.39; Zn116 -2.63 10.94 15.33; O123 -2.39 7.21 15.32; O124 -0.78 9.95 15.29; O129 -3.39 9.82 16.73; C130 -4.28 10.33 17.73; C131 -3.63 11.52 18.40; C132 -4.60 9.21 18.70; H133 -5.21 10.66 17.25; H134 -3.44 12.31 17.66; H135 -2.68 11.23 18.86; H136 -4.27 11.94 19.17; H137 -3.69 8.85 19.19; H138 -5.05 8.36 18.16; H139 -5.31 9.54 19.46; H140 -0.65 9.75 16.22"}, {"state": "iPrOH", "formula": "C₃H₈O", "bonded_neighbours_Å": {"H1": "O2 0.96"}, "bader_charges_e": {"H1": 0.55, "O2": -1.11}}]}, "run_times": ["r²SCAN+rVV10 relaxation in our DFT code, with the learned potential PET-MAD choosing the steps, 5 runs (128 to 140 atoms): 30 to 192 s each on 16 vCPUs (AMD EPYC, Intel Xeon).", "r²SCAN+rVV10 single point in our DFT code, with a search for lower electronic states, 5 runs (128 to 140 atoms): 71 to 1,102 s each on 16 vCPUs (AMD EPYC, Intel Xeon).", "search for low forms with the learned potential PET-MAD and D3(BJ), 3 runs (129 to 140 atoms): 1,458 to 1,829 s each on 16 vCPUs (AMD EPYC, Intel Xeon).", "search for low forms with the learned potential PET-MAD and D3(BJ), 2 runs (128 to 129 atoms): 1,570 to 2,413 s each on 32 vCPUs (AMD EPYC).", "rev-vdW-DF2 single point in our DFT code, with a search for lower electronic states, 2 runs (128 to 140 atoms): 40 to 135 s each on 16 vCPUs (AMD EPYC, Intel Xeon).", "RPBE single point in our DFT code, with a search for lower electronic states, 2 runs (128 to 140 atoms): 31 to 63 s each on 16 vCPUs (AMD EPYC).", "HSE06-D3(BJ) single point in our DFT code, with a search for lower electronic states (128 atoms): 13 s on one H200.", "ωB97M-V single point in our DFT code, with a search for lower electronic states, 2 runs (128 to 140 atoms): 30 to 36 s each on one H100.", "HSE06-D3(BJ) single point in our DFT code, with a search for lower electronic states (140 atoms): 17 s on one H100.", "search for a molecule's low forms with the learned potential OrbMol-v2 (12 atoms): 19 s on 8 vCPUs (AMD EPYC).", "r²SCAN+rVV10 relaxation of a molecule in our DFT code, with the learned potential OrbMol-v2 choosing the steps (12 atoms): 18 s on 16 vCPUs (AMD EPYC).", "r²SCAN+rVV10 single point of a molecule in our DFT code, with a search for lower electronic states (12 atoms): 40 s on 8 vCPUs (AMD EPYC).", "rev-vdW-DF2 single point of a molecule in our DFT code, with a search for lower electronic states (12 atoms): 24 s on 8 vCPUs (AMD EPYC).", "RPBE single point of a molecule in our DFT code, with a search for lower electronic states (12 atoms): 14 s on 8 vCPUs (AMD EPYC).", "HSE06-D3(BJ) single point of a molecule in our DFT code, with a search for lower electronic states (12 atoms): 32 s on 8 vCPUs (AMD EPYC).", "a run of our DFT code that needed more memory (12 atoms): 41 s on 8 vCPUs (AMD EPYC).", "ωB97M-V single point of a molecule in our DFT code, with a search for lower electronic states (12 atoms): 16 s on one H200."]}